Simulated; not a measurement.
{"formula": "Mg3Al2Si3O12", "space_group": "Ia-3d", "property": "large polarons", "method": {"name": "r²SCAN, by Fröhlich's model and Feynman's solution of it, from the band masses, the Born charges and the vibrations at Γ", "program": "dft", "known_error": "In our tests on six simple semiconductors and halides, the electrons' coupling lay within 20% of the value that follows from measurements in five (listed by Devreese, arXiv:cond-mat/0004497) and was half of it in CuCl (whose measured phonon we took from memory), and holes, edges of d or f bands and compounds of Pb, Bi or Po weren't tested."}, "notes": ["Masses are in electron masses, at the polar phonons' energy from each band edge, and α is the Fröhlich coupling. The model leaves out short-range forces, which can trap a carrier whatever its α.", "The remaining notes are on the crystal's structure and ground state.", "The gap in r²SCAN is typically 20 to 30% too narrow, by our tests."], "values": {"electron_frohlich_coupling": 2.42, "electron_polaron_binding_meV": 185, "electron_polaron_mass_m_e": 0.66, "hole_frohlich_coupling": 10.6, "hole_polaron_binding_meV": null, "hole_polaron_mass_m_e": null, "mean_longitudinal_polar_phonon_meV": 74}, "structure": {"cell": {"a": 11.449}, "sites": [["Mg", "24c", 0.125, 0, 0.25], ["Al", "16a", 0, 0, 0], ["Si", "24d", 0.375, 0, 0.25], ["O", "96h", 0.033, 0.5506, 0.3467]], "relaxed_in": "r²SCAN", "starting_structure": "a measured one from the Crystallography Open Database"}, "ground_state": {"method": "r²SCAN", "program": "dft", "energy_above_hull_meV_per_atom": 17, "magnetic_order": "none"}, "notes_on_the_results": {"notes": ["ε∞ is 2.91 and ε₀ is 13.1, and 1/ε∞ − 1/ε₀, as a mean over directions, is 0.267. The longitudinal polar modes that screen most lie between 27 and 131 meV. One mean stands for them only roughly.", "Electrons, at Γ: the conductivity mass is 0.41, and α uses ⟨√m⟩² = 0.41. Summed over the polar modes, α is 2.42, and with a mean phonon of 74 meV the length √(ħ/2mω) is 11.2 Å. The polaron is bound by 185 meV, and its mass is 0.66.", "Holes, at H: the conductivity mass is 7.0, and α uses ⟨√m⟩² = 7.8, over 2 bands. Summed over the polar modes, α is 10.56, and with a mean phonon of 74 meV the length √(ħ/2mω) is 2.6 Å. The polaron is bound by 1090 meV, and its mass is 1100. The bands' mixing, which is left out, would make the polaron heavier. The polaron's binding and mass count as no value, since so strongly coupled a carrier may well trap itself and hop, which a large polaron's model doesn't describe."]}, "run_times": {"this_property": ["r²SCAN DFPT Γ-point phonons, permittivity and Born charges with their ground state (80 atoms, 3×3×3 k-mesh, further k-points of its own for the field's response): 2.5 min on 16 vCPUs (AMD EPYC).", "r²SCAN single point with band energies, 2 runs (80 atoms, 3×3×3 k-mesh, bands at 49 k-points): 40 to 53 s each on 16 vCPUs (AMD EPYC).", "Together these used 65 vCPU-minutes."]}}